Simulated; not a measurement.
{"formula": "Fe2CoRh6", "space_group": "Fmmm", "property": "electric field gradients and quadrupole couplings", "method": {"name": "r²SCAN", "program": "dft", "known_error": "In our tests on 74 crystals, none a known magnet or with a U, 83 quadrupole couplings lay typically 10% from the measured ones, but small ones can be far off, and in four salts with nearly degenerate d orbitals Fe's Mössbauer splittings were mostly 1.6 to 3 times too large."}, "notes": ["The gradients are for atoms at rest. Vzz is the tensor's principal value of largest size. A coupling is the size of eQVzz/h, for the isotope's tabulated quadrupole moment Q (Stone, IAEA, INDC(NDS)-0833, 2021). A site's number counts its element's sites in the structure's order.", "The gradients are those of the magnetic state, whose order, uneven filling of the orbitals or slight distortion can give a site a gradient or an asymmetry that the structure's symmetry forbids. Where it makes a site's atoms differ, the largest is given. An NQR line leaves out the hyperfine field of that order, which would split it.", "The remaining notes are on the crystal's structure and ground state.", "r²SCAN puts the magnetic metals Cr, Fe and Co too low in energy beside many of their compounds, so one that has been made can seem unstable, most of all where that element is among its competing phases.", "r²SCAN can give a metal moments that are too large, or that the real one lacks, and can choose the wrong order."], "caution": "Some of these results are doubtful; see the notes after them.", "structure": {"cell": {"a": 3.805, "b": 11.024, "c": 11.367}, "sites": [["Fe", "8i", 0, 0, 0.3405], ["Co", "4a", 0, 0, 0], ["Rh", "8h", 0, 0.3358, 0], ["Rh", "16m", 0, 0.1608, 0.1672]], "relaxed_in": "r²SCAN", "starting_structure": "a calculated one from the Alexandria database"}, "values": {"sites": {"Fe": {"Vzz_1e21_V_per_m2": -1.75, "asymmetry": 0.12}, "Co": {"Vzz_1e21_V_per_m2": -2.47, "asymmetry": 0.09, "Vzz_axis": "along a", "isotope": "59Co", "quadrupole_coupling_size_MHz": 25.1, "highest_NQR_line_MHz": 5.38}, "Rh1": {"Vzz_1e21_V_per_m2": 0.26, "asymmetry": 0.85}, "Rh2": {"Vzz_1e21_V_per_m2": 0.43, "asymmetry": 0.9}}}, "ground_state": {"method": "r²SCAN", "program": "dft", "energy_above_hull_meV_per_atom": 73, "magnetic_order": "antiferromagnetic"}, "notes_on_the_results": {"notes": ["By Löwdin's projections, Co's d orbitals hold 7.61 electrons, and dxy + dx²−y² − (dxz + dyz)/2 − dz² is −0.12, with z along the axis of Vzz. These counts move charge from anions to cations, so they compare only between sites with like neighbours, and to about 0.03 electron. A positive imbalance makes Vzz more positive, but uneven p orbitals, which aren't counted, often outweigh it.", "At Fe, Rh1 and Rh2, a coarser mesh of k-points may change the gradient by up to a quarter, or by 0.04 × 10²¹ V/m² where it is small.", "Where the asymmetry is near 1, Vzz's sign and axis say little."]}, "run_times": {"this_property": ["r²SCAN single point with electric field gradients, 2 runs (18 atoms, spin-polarised): 1.7 min (432 k-points) and 3.5 min (768 k-points) on 16 vCPUs (AMD EPYC).", "r²SCAN single point (18 atoms, 432 k-points, spin-polarised): 2.5 min on 16 vCPUs (AMD EPYC).", "Together these used 2.0 vCPU-hours."]}}